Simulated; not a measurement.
{"formula": "InAlBi2", "space_group": "I-42d", "property": "surface energy and work function", "of": {"face": "(0 0 1)", "terminations": ["2 Bi, with InAl at 1.63 Å beneath it as cut", "InAl, with 2 Bi at 1.63 Å beneath it as cut"]}, "method": {"name": "r²SCAN+rVV10 on a slab", "program": "dft", "known_error": "In our r²SCAN tests, work functions were 0.2 eV too low on average and up to 0.7 (37 faces of 16 crystals), and five elements' mean surface energies within 21% of measurement; compounds' are untested."}, "notes": ["The surface stress is rough: in our test on one face of a metal, it went from 0.8 to 1.9 N/m with the mesh and the thickness.", "The cut breaks 4.7 Al–Bi (2.75 Å) and 4.7 In–Bi (2.90 Å) bonds per nm², for the two new faces together.", "The slab's two sides differ, so its energy and stress are their means, and any pair of numbers is in the order of the terminations.", "The slab is bare and stoichiometric. A learned potential (PET-OMat) chose its cut and starting positions, from which r²SCAN+rVV10 relaxed it, with its middle held. A reconstruction may have been missed, and no other thickness was tried.", "The values leave out spin–orbit coupling."], "caution": "Some of these results are doubtful; see the notes after them.", "values": {"mean_surface_energy_J_per_m2": 0.7, "work_function_eV": [4.67, 4.29], "mean_tensile_surface_stress_averaged_over_directions_N_per_m": 0.5, "outer_atoms_move_out_from_slab_middle_A": [{"Bi": {"least": -0.61, "greatest": 0.25}}, {"In": {"least": -1.05, "greatest": 0.69}, "Al": -1.1}]}, "structure": {"cell": {"a": 6.528, "c": 13.021}, "sites": [["In", "4a", 0, 0, 0], ["Al", "4b", 0, 0, 0.5], ["Bi", "8d", 0.2706, 0.25, 0.125]], "relaxed_in": "r²SCAN+rVV10", "starting_structure": "a calculated one from the Alexandria database", "slab": {"atoms": 32, "thickness_A": 13.0, "surface_cell": {"a": 9.23, "b": 9.23, "gamma": 90.0}}}, "ground_state": {"method": "r²SCAN+rVV10", "program": "dft", "energy_above_hull_meV_per_atom": 13, "magnetic_order": "none"}, "notes_on_the_results": {"notes": ["Relaxing forms new In–Al bonds of 2.68 Å, and doubles the face's cell.", "It moves Al atoms by up to 2.0 Å, so the values are of a face that has rearranged, and may no longer end as it was cut.", "Another cut of this face gives 0.67 J/m², as the mean of its two sides.", "Another cut of this face gives 0.69 J/m².", "The remaining notes are on the crystal's structure and ground state.", "The ground state's bands, in r²SCAN+rVV10, touch or overlap only slightly, and that functional can close a real gap."]}, "run_times": {"this_property": ["The learned potential PET-OMat, first guess at the structure, which DFT may not use (8 atoms): 8 s on 4 vCPUs (Intel Xeon).", "The learned potential PET-OMat, screening and relaxations of candidate slabs, 4 runs (at most 112 atoms): from 44 s (1 face) to 3.7 min (13 faces) on 16 vCPUs, summing to 7.3 min.", "r²SCAN+rVV10 relaxation in a fixed cell, 5 runs (cell with vacuum): from 37 s (32 atoms, 18 k-points, 5 steps) to 4.7 min (32 atoms, 16 k-points, 17 steps) on 16 vCPUs, summing to 12 min.", "r²SCAN+rVV10 single point, 3 runs: from 76 s (8 atoms, 735 k-points) to 6.0 min (16 atoms, 432 k-points) on 4 vCPUs, summing to 9.3 min.", "r²SCAN+rVV10 single point, 6 runs: from 57 s (16 atoms, 360 k-points) to 6.0 min (48 atoms, 36 k-points, cell with vacuum) on 16 vCPUs (Intel Xeon), summing to 15 min.", "r²SCAN+rVV10 single point with band energies (24 atoms, 49 k-points, bands at 20 k-points, cell with vacuum): 2.8 min on 4 vCPUs (AMD EPYC 9R45).", "r²SCAN+rVV10 single point with band energies, 3 runs (cell with vacuum): from 80 s (32 atoms, 45 k-points, bands at 14 k-points) to 3.2 min (48 atoms, 36 k-points, bands at 14 k-points) on 16 vCPUs, summing to 6.0 min.", "Together these used 12 vCPU-hours.", "These runs were for 5 cuts of its faces together."]}}